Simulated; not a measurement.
{"formula": "Cu2HgSiTe2S2", "space_group": "C2", "property": "band gap under pressure", "method": {"name": "r²SCAN, from cells of slightly less and more volume with the shape and atoms relaxed, at 0 K", "program": "dft", "known_error": "In our tests of r²SCAN on nine mostly stiff crystals without moments, the gap's dE/d ln V was on average 1.0 eV from the measured one and its dE/dP 7 meV per GPa, though a soft crystal's error per GPa can be many times that."}, "notes": ["The slopes leave out spin–orbit coupling, which can change them.", "The remaining notes are on the crystal's structure and ground state.", "r²SCAN puts Cu's and Ag's filled d levels too high, so such a compound's gap is typically 0.6 to 1.1 eV too narrow, and can close."], "values": {"gap_slope_with_pressure_meV_per_GPa": 42.4, "gap_slope_with_log_volume_eV": -2.69, "least_direct_gap_slope_with_log_volume_eV": -2.69, "hydrostatic_bulk_modulus_GPa": 63.4}, "structure": {"cell": {"a": 12.314, "b": 5.816, "c": 5.8, "beta": 116.01}, "sites": [["Cu", "4c", 0.2499, 0, 0.3033], ["Hg", "2a", 0, 0.5007, 0], ["Si", "2b", 0, 0.0482, 0.5], ["Te", "4c", 0.1412, 0.7927, 0.861], ["S", "4c", 0.1261, 0.2376, 0.4032]], "relaxed_in": "r²SCAN", "starting_structure": "a calculated one from the Open Quantum Materials Database"}, "ground_state": {"method": "r²SCAN", "program": "dft", "energy_above_hull_meV_per_atom": 76, "band_gap_eV": 0.39, "band_gap_with_spin_orbit_eV": 0.35, "magnetic_order": "none"}, "notes_on_the_results": {"notes": ["With 1% less and more volume (steps of 0.01 in ln V), and the shape and atoms relaxed, the pressure changes by +0.65 and −0.62 GPa, which is a bulk modulus of 63.4 GPa. Each 1% of volume changes a by 0.33%, b by 0.30% and c by 0.35%, and the angles too.", "The r²SCAN gap changes by +27 meV when squeezed and by −27 meV when stretched, so dE/d ln V is −2.69 eV and dE/dP is 42.4 meV per GPa.", "The gap stays direct, so the least direct gap has nearly the same slope."]}, "run_times": {"this_property": ["r²SCAN relaxation in a fixed cell, 7 runs (8 atoms, 216 k-points): from 12 s (1 step) to 37 s (5 steps) on 16 vCPUs (AMD EPYC), summing to 2.7 min.", "r²SCAN single point with band energies, 3 runs (8 atoms, 135 k-points, bands at 64 k-points): 24 to 28 s each on 4 vCPUs (AMD EPYC), summing to 76 s.", "Together these used 49 vCPU-minutes."]}}